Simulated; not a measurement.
{"formula": "YNi2Zn4", "space_group": "P4_2/mnm", "property": "electric field gradients and quadrupole couplings", "method": {"name": "r²SCAN", "program": "our DFT code", "known_error": "In our tests on 74 crystals, 83 quadrupole couplings of various elements lay typically 10% from the measured ones, and within 25% four times in five, though small ones can be far off."}, "notes": ["The gradients are for atoms at rest. Vzz is the tensor's principal value of largest size. A coupling is the size of eQVzz/h, for the isotope's tabulated quadrupole moment Q (Stone, IAEA, INDC(NDS)-0833, 2021).", "The gradient at Ni is less sure than the known error says. In our repeats of gradients over 0.3 × 10²¹ V/m² that passed our other checks, our DFT code's and VASP's sizes differed by over a quarter at 17 of 48 sites of Ni and 12 of 44 of Ir, against 4% of all others."], "caution": "Some of these results are doubtful; see the notes after them.", "values": {"sites": {"Y": {"Vzz_1e21_V_per_m2": -3.97, "asymmetry": 0.13}, "Ni": {"Vzz_1e21_V_per_m2": 4.65, "asymmetry": 0.17, "isotope": "61Ni", "quadrupole_coupling_size_MHz": 18.2, "highest_NQR_line_MHz": 9.14}, "Zn": {"Vzz_1e21_V_per_m2": 4.35, "asymmetry": 0.32, "Vzz_axis": "at right angles to c", "isotope": "67Zn", "quadrupole_coupling_size_MHz": 12.8, "highest_NQR_line_MHz": 3.78}}}, "structure": {"cell": {"a": 7.201, "c": 4.031}, "sites": [["Y", "2a", 0, 0, 0], ["Ni", "4f", 0.2769, 0.2769, 0], ["Zn", "8i", 0.1533, 0.5935, 0]], "relaxed_in": "r²SCAN", "starting_structure": "a guess, made by putting other elements into a known structure and scaling its cell"}, "ground_state": {"method": "r²SCAN", "program": "our DFT code", "energy_above_hull_meV_per_atom": 44, "magnetic_order": "none"}, "notes_on_the_results": {"notes": ["At Y and Ni, a coarser mesh of k-points may change the gradient by up to a quarter, or by 0.04 × 10²¹ V/m² where it is small."]}, "run_times": {"this_property": ["Our DFT code, r²SCAN single point with electric field gradients (14 atoms, 882 k-points): 19 s on 16 vCPUs (AMD EPYC).", "Our DFT code, r²SCAN single point with electric field gradients (14 atoms, 400 k-points): 29 s on 4 vCPUs (AMD EPYC).", "Together these used 7.0 vCPU-minutes."]}}